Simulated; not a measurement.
{"material": "amorphous SiO₂/largely crystalline HfO₂ with an oxide layer of 75% Be and 25% Th", "family": "dipole layers between amorphous silica and largely crystalline hafnia", "design": {"dopant": "Be", "codopant": "Th", "share": 25}, "added_cations_1e14_per_cm2": {"Be": 5.44, "Th": 1.81}, "method": "Learned potentials made this structure. NEP89 quenched the two films, and PET-MAD relaxed them, and then, with every mass set to 25 u, melted the middle of the stack at 5000 K, held it at 3200 K for 4.5 ps, cooled it to 1400 K in 9 ps and then to 100 K, and relaxed it. r²SCAN at 500 eV (PAW, Γ point, dipole correction) then relaxed it for up to 12 steps, towards 0.12 eV/Å. Atoms tagged 0 stayed where the potentials put them, and those tagged 2 moved as one body. The undoped stacks' and crystalline oxides' values were calculated beforehand in the DFT code, with the same PAW files. A threshold shift is the vacuum step of a blank, which is the same stack with a layer of HfO₂, less this stack's.", "check_against_measurements": "This method missed its check: for six elements, differences between mean shifts were 0.32 V off, where 0.25 was allowed and predicting no change gives 0.44. That supports a large change's direction, and not its size. The other quantities are unchecked. No measured shift was compared for Be. No measured shift was compared for Th.", "limits": "There is no silicon channel, gate metal or fixed charge, and the layer was put at the interface by hand. The potentials have no explicit long-range electrostatics. PET-MAD's energies favour large dipoles more than r²SCAN's do, so it probably exaggerates differences between layers. The slab's free faces can set its gap. The melt's height is fixed by an assumed volume for each oxide, which the added thickness mostly repeats.", "note": "This is one small glass. Its step scatters from glass to glass by 0.6 to 1.2 V, depending on the layer, so only the mean of many is a prediction. A state's shares are as the DFT code divides it among the atoms, and another division would give other shares.", "zero_of_the_shifts": "The blank only adds HfO₂ to HfO₂, which should shift nothing, yet its vacuum step lies 0.26 ± 0.05 V from that of the stack with no layer, for an unknown cause. So the zero of these shifts is unsure by about that much, and those from the blank were mostly more negative than the measured ones. This layer's mean shift is negative from the blank and positive from the stack with no layer, so the calculation doesn't show which way it moves a threshold.", "threshold_shift_of_all_cells_V": {"mean": -0.109, "standard_error": 0.065, "cells": 127, "mean_from_the_stack_with_no_layer": 0.157}, "r2SCAN": {"vacuum_step_hafnia_less_silica_eV": -0.669, "slab_gap_eV": 3.854, "highest_filled_state_shares": {"O": 0.95, "Si": 0.0, "Hf": 0.05, "Th": 0.0, "Be": 0.0}, "lowest_empty_state_shares": {"O": 0.45, "Si": 0.01, "Hf": 0.34, "Th": 0.19, "Be": 0.02}, "threshold_shift_V": -0.348, "largest_force_left_eV_per_angstrom": 0.099, "dopants": {"Be": {"effective_coordination_number": 3.42, "oxygen_bond_angstrom": 1.61, "share_of_its_oxygens_on_Si": 0.33, "share_of_its_oxygens_on_Hf": 0.78}, "Th": {"effective_coordination_number": 5.52, "oxygen_bond_angstrom": 2.362, "share_of_its_oxygens_on_Si": 0.18, "share_of_its_oxygens_on_Hf": 0.91}}, "Si_O_Si_bridges": 44, "oxygens_on_one_Si": 9, "O_O_bonds": 0}, "structure_from_the_learned_potentials": {"cell_angstrom": [10.5, 10.5, 28.0], "elements": "O Si O O O Si Si Si Si O O Si O O O O Si O O O O O O Si O Si O O O O O Si O O O O Si O O Si O O Si O Si Si O O O Si Si Si Si O Si Si O Si O O O Si Si O O O O O O O O O O Hf O O O Hf Hf Hf O O O Hf O O O O Hf Hf Hf Hf O Hf Hf O O O O O Hf Hf O O O Hf Hf Hf O O O O O O O Hf O O O O O O O Hf O O Hf Hf Hf O O Hf O O O O Hf O O O O O O Hf O Th Be Be Be O O O O O O Th Be O Be Be O O", "tags": "100111011111110000011000110101110111101010111000010100011101000001110001222211122121211111112122112221212221222211121112211212122111221122112212111111111111111111", "positions_angstrom": [[5.664, 10.182, 12.272], [4.524, 10.298, 5.78], [1.972, 4.996, 6.326], [3.202, 0.097, 9.687], [1.632, 3.921, 10.218], [5.574, 2.749, 11.072], [3.104, 3.962, 6.896], [9.166, 4.573, 13.077], [5.94, 8.62, 12.434], [9.748, 7.2, 10.77], [7.025, 1.03, 14.309], [0.199, 8.27, 11.66], [3.359, 0.474, 12.324], [7.026, 3.304, 10.546], [4.598, 0.019, 7.418], [3.506, 0.895, 5.117], [0.924, 6.164, 6.792], [7.426, 4.479, 6.173], [9.435, 8.549, 8.49], [9.027, 9.014, 15.374], [8.91, 0.273, 9.751], [1.912, 10.171, 6.722], [0.801, 6.593, 8.361], [9.848, 1.529, 6.124], [5.433, 5.578, 17.378], [7.006, 6.204, 11.63], [3.828, 8.836, 5.556], [8.441, 1.284, 12.126], [4.62, 3.964, 6.229], [1.547, 3.574, 12.748], [3.336, 6.007, 10.676], [0.032, 7.652, 9.349], [3.237, 8.404, 8.075], [5.287, 1.335, 10.429], [5.667, 2.637, 12.665], [9.804, 4.087, 11.674], [4.314, 0.123, 10.951], [7.57, 10.186, 7.374], [5.545, 5.703, 12.221], [2.565, 8.672, 6.6], [10.077, 9.759, 11.935], [9.697, 3.078, 6.531], [8.374, 1.718, 13.683], [6.983, 7.807, 11.565], [4.038, 6.347, 12.087], [2.15, 1.126, 6.0], [9.974, 0.565, 7.438], [9.91, 5.659, 6.408], [6.497, 2.114, 6.76], [3.131, 4.52, 9.96], [7.138, 0.727, 6.19], [9.587, 0.634, 11.181], [8.919, 4.444, 6.879], [8.658, 4.427, 8.498], [4.135, 9.626, 8.703], [7.318, 4.391, 9.392], [5.071, 9.267, 10.017], [0.721, 3.288, 11.405], [6.092, 4.233, 8.376], [0.703, 7.664, 13.076], [2.488, 2.455, 6.896], [8.942, 10.105, 8.256], [6.124, 3.7, 6.832], [1.508, 7.546, 6.118], [8.492, 1.073, 5.345], [7.28, 5.812, 10.123], [1.139, 8.466, 10.291], [7.975, 5.654, 12.799], [3.309, 4.565, 8.362], [6.03, 0.002, 5.244], [0.724, 1.404, 5.267], [4.299, 3.682, 10.677], [3.647, 2.652, 21.065], [5.397, 3.769, 21.346], [0.151, 5.179, 20.864], [5.391, 5.14, 22.815], [0.162, 1.126, 17.197], [3.816, 3.37, 17.995], [7.035, 5.017, 18.736], [7.15, 1.186, 22.456], [7.148, 10.429, 20.874], [6.632, 8.76, 13.924], [1.896, 10.39, 22.828], [6.326, 0.735, 16.543], [7.145, 7.903, 21.057], [3.414, 1.479, 18.072], [4.393, 4.132, 14.304], [4.922, 0.067, 14.947], [0.01, 10.35, 18.793], [4.686, 2.04, 14.254], [8.867, 8.089, 17.336], [0.031, 10.364, 15.545], [3.636, 5.18, 20.865], [5.552, 7.724, 17.473], [8.901, 3.768, 21.349], [8.894, 5.142, 22.816], [2.802, 4.263, 16.401], [5.188, 8.753, 19.182], [8.903, 10.39, 22.826], [5.398, 10.391, 22.829], [5.395, 9.021, 21.356], [2.432, 4.313, 14.34], [3.644, 10.428, 20.872], [0.068, 3.791, 16.696], [0.15, 2.653, 21.067], [3.641, 6.431, 22.45], [1.898, 3.77, 21.353], [9.201, 2.637, 17.654], [0.149, 10.43, 20.868], [0.144, 7.904, 21.06], [5.401, 2.333, 22.876], [1.89, 7.583, 22.88], [5.454, 3.76, 19.172], [3.772, 8.88, 17.025], [9.735, 1.226, 14.381], [3.649, 1.183, 22.456], [7.331, 6.98, 18.359], [6.881, 9.028, 16.626], [4.96, 7.099, 15.435], [1.9, 2.332, 22.883], [5.396, 7.58, 22.878], [8.688, 3.904, 19.173], [0.205, 9.065, 17.197], [7.143, 6.433, 22.445], [1.604, 6.388, 15.39], [7.14, 5.179, 20.86], [3.726, 10.142, 18.728], [8.896, 9.021, 21.352], [0.15, 1.182, 22.456], [2.138, 4.169, 18.847], [3.041, 6.036, 13.317], [1.181, 5.148, 17.317], [7.152, 2.654, 21.062], [8.891, 7.583, 22.877], [8.828, 1.158, 19.078], [7.848, 6.748, 15.63], [1.894, 9.021, 21.353], [3.643, 7.904, 21.066], [6.096, 0.679, 18.485], [1.898, 9.569, 19.221], [1.894, 5.141, 22.826], [8.899, 2.333, 22.883], [9.006, 9.032, 19.128], [0.144, 6.435, 22.45], [1.776, 10.071, 14.523], [6.151, 5.09, 15.266], [7.351, 0.674, 19.444], [2.449, 0.716, 13.545], [8.803, 5.658, 16.355], [0.308, 1.733, 11.098], [7.993, 1.655, 16.533], [5.319, 2.574, 16.171], [2.73, 2.073, 14.366], [10.202, 5.269, 14.103], [8.325, 3.369, 13.842], [3.165, 8.204, 14.858], [6.122, 10.316, 13.871], [9.899, 6.336, 17.243], [0.55, 6.55, 14.144], [7.599, 8.344, 15.097], [7.873, 4.463, 16.811], [4.418, 7.93, 12.52]]}, "structure_after_r2SCAN": {"cell_angstrom": [10.5, 10.5, 28.0], "elements": "O Si O O O Si Si Si Si O O Si O O O O Si O O O O O O Si O Si O O O O O Si O O O O Si O O Si O O Si O Si Si O O O Si Si Si Si O Si Si O Si O O O Si Si O O O O O O O O O O Hf O O O Hf Hf Hf O O O Hf O O O O Hf Hf Hf Hf O Hf Hf O O O O O Hf Hf O O O Hf Hf Hf O O O O O O O Hf O O O O O O O Hf O O Hf Hf Hf O O Hf O O O O Hf O O O O O O Hf O Th Be Be Be O O O O O O Th Be O Be Be O O", "tags": "100111011111110000011000110101110111101010111000010100011101000001110001222211122121211111112122112221212221222211121112211212122111221122112212111111111111111111", "positions_angstrom": [[5.605, 10.294, 12.123], [4.524, 10.298, 5.78], [1.972, 4.996, 6.326], [3.218, 0.119, 9.69], [1.632, 3.937, 10.218], [5.612, 2.857, 11.018], [3.104, 3.962, 6.896], [9.06, 4.64, 12.948], [5.869, 8.715, 12.188], [9.724, 7.216, 10.742], [7.1, 0.962, 14.126], [0.166, 8.29, 11.629], [3.468, 0.862, 12.233], [7.061, 3.47, 10.571], [4.598, 0.019, 7.418], [3.506, 0.895, 5.117], [0.924, 6.164, 6.792], [7.426, 4.479, 6.173], [9.435, 8.549, 8.49], [9.098, 9.018, 14.978], [8.926, 0.279, 9.723], [1.912, 10.171, 6.722], [0.801, 6.593, 8.361], [9.848, 1.529, 6.124], [5.666, 5.538, 17.046], [6.962, 6.334, 11.442], [3.828, 8.836, 5.556], [8.388, 1.341, 11.954], [4.62, 3.964, 6.229], [1.39, 3.696, 12.779], [3.281, 6.08, 10.543], [0.028, 7.657, 9.336], [3.237, 8.404, 8.075], [5.337, 1.483, 10.268], [5.773, 2.682, 12.593], [9.781, 4.21, 11.578], [4.386, 0.294, 10.88], [7.57, 10.186, 7.374], [5.511, 5.833, 12.042], [2.565, 8.672, 6.6], [10.082, 9.798, 11.91], [9.697, 3.078, 6.531], [8.375, 1.751, 13.515], [6.966, 7.928, 11.356], [3.985, 6.431, 11.946], [2.15, 1.126, 6.0], [9.974, 0.565, 7.438], [9.91, 5.659, 6.408], [6.497, 2.114, 6.76], [3.114, 4.551, 9.946], [7.138, 0.727, 6.19], [9.597, 0.67, 11.133], [8.919, 4.444, 6.879], [8.658, 4.427, 8.498], [4.135, 9.626, 8.703], [7.317, 4.475, 9.354], [5.144, 9.35, 9.954], [0.681, 3.352, 11.391], [6.092, 4.233, 8.376], [0.656, 7.635, 13.022], [2.488, 2.455, 6.896], [8.942, 10.105, 8.256], [6.124, 3.7, 6.832], [1.508, 7.546, 6.118], [8.492, 1.073, 5.345], [7.238, 5.957, 9.934], [1.125, 8.482, 10.276], [7.881, 5.706, 12.609], [3.309, 4.565, 8.362], [6.03, 0.002, 5.244], [0.724, 1.404, 5.267], [4.291, 3.765, 10.708], [3.948, 2.559, 20.612], [5.698, 3.676, 20.894], [0.452, 5.086, 20.412], [5.692, 5.047, 22.362], [0.372, 1.053, 16.754], [4.056, 3.331, 17.736], [7.344, 4.981, 18.272], [7.451, 1.093, 22.003], [7.449, 10.336, 20.421], [6.569, 8.804, 13.676], [2.197, 10.296, 22.375], [6.417, 0.804, 16.263], [7.446, 7.81, 20.604], [3.69, 1.416, 17.639], [4.325, 4.119, 14.068], [4.939, 0.142, 14.783], [0.277, 10.261, 18.339], [4.584, 2.046, 14.035], [9.039, 8.007, 16.916], [0.112, 10.337, 15.113], [3.937, 5.087, 20.412], [5.774, 7.664, 17.07], [9.202, 3.674, 20.896], [9.195, 5.049, 22.364], [3.045, 4.494, 16.347], [5.458, 8.709, 18.761], [9.204, 10.297, 22.373], [5.699, 10.297, 22.376], [5.696, 8.927, 20.904], [2.414, 4.338, 14.34], [3.945, 10.335, 20.42], [0.441, 3.723, 16.267], [0.451, 2.56, 20.614], [3.942, 6.338, 21.997], [2.199, 3.677, 20.9], [9.468, 2.577, 17.205], [0.45, 10.337, 20.416], [0.445, 7.811, 20.607], [5.702, 2.24, 22.423], [2.191, 7.49, 22.427], [5.78, 3.685, 18.752], [3.922, 8.762, 16.71], [9.811, 1.337, 14.104], [3.95, 1.09, 22.003], [7.546, 6.958, 17.996], [6.986, 9.091, 16.274], [5.007, 7.018, 15.099], [2.201, 2.239, 22.43], [5.696, 7.487, 22.425], [9.045, 3.872, 18.703], [0.421, 8.991, 16.696], [7.444, 6.34, 21.992], [1.594, 6.261, 15.188], [7.441, 5.086, 20.408], [3.983, 10.089, 18.331], [9.197, 8.928, 20.9], [0.451, 1.088, 22.004], [2.271, 3.9, 18.638], [3.029, 6.082, 13.178], [1.285, 5.069, 17.242], [7.453, 2.56, 20.609], [9.192, 7.489, 22.424], [9.102, 1.103, 18.648], [7.855, 6.825, 15.327], [2.194, 8.928, 20.9], [3.944, 7.81, 20.613], [6.306, 0.676, 18.2], [2.154, 9.473, 18.777], [2.195, 5.048, 22.374], [9.2, 2.24, 22.43], [9.294, 8.953, 18.697], [0.445, 6.341, 21.997], [1.857, 10.049, 14.131], [6.219, 5.031, 14.92], [7.627, 0.65, 19.054], [2.429, 0.824, 13.388], [9.03, 5.622, 15.71], [0.299, 1.791, 11.08], [8.107, 1.698, 16.213], [5.42, 2.66, 15.89], [2.635, 2.114, 14.325], [9.859, 5.408, 14.161], [8.252, 3.403, 13.656], [3.145, 8.106, 14.705], [6.101, 10.341, 13.723], [10.02, 6.258, 16.841], [0.464, 6.535, 14.088], [7.62, 8.405, 14.802], [8.097, 4.452, 16.335], [4.339, 8.033, 12.29]]}, "run_times": ["melt and quench of 2 cells with the learned potential PET-MAD, 64 runs (162 atoms): 2,350 to 7,315 s each on 4 vCPUs (AMD EPYC, Intel Xeon).", "r²SCAN relaxation, 128 runs (162 atoms): 141 to 1,270 s each on 16 vCPUs (AMD EPYC, Intel Xeon).", "HSE06 single point, 4 runs (162 atoms): 645 to 1,052 s each on 16 vCPUs (AMD EPYC, Intel Xeon)."]}